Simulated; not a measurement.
{"formula": "TiAuIn", "space_group": "F-43m", "property": "refractive index and optical absorption", "method": {"name": "r²SCAN by independent particles, moved to HSE06's gap, without excitons, local fields, phonons or spin–orbit coupling", "program": "dft", "known_error": "In our tests on 54 crystals with direct gaps over 1.2 eV, it missed the refractive index measured below the gap by 3% on average, while Abbe numbers were about a quarter too high, and absorption near the edge was often only half the measured."}, "notes": ["The remaining notes are on the crystal's structure and ground state.", "In an intermetallic compound, boride, carbide or silicide of a transition metal, the gap in r²SCAN can be too wide as well as too narrow."], "caution": "Some of these results are doubtful; see the notes after them.", "structure": {"cell": {"a": 6.29}, "sites": [["Ti", "4a", 0, 0, 0], ["Au", "4c", 0.25, 0.25, 0.25], ["In", "4b", 0.5, 0.5, 0.5]], "relaxed_in": "r²SCAN", "starting_structure": "a calculated one from the Alexandria database"}, "values": {"refractive_index_at_long_wavelengths": 4.85, "electronic_permittivity": 23.5, "refractive_index_at_589_nm": 2.92, "abbe_number": null, "onset_of_direct_absorption_at_1_per_μm_eV": 1.17, "onset_above_band_gap_eV": 0.45, "onset_of_direct_absorption_at_10_per_μm_eV": 1.38, "direct_absorption_at_589_nm_per_μm": 76, "efficiency_of_an_ideal_solar_cell_0.5_μm_thick_by_direct_absorption_percent": 16.2}, "ground_state": {"method": "r²SCAN", "program": "dft", "energy_above_hull_meV_per_atom": 4, "magnetic_order": "none"}, "notes_on_the_results": {"notes": ["Every transition is moved up by 0.21 eV, which makes the least direct gap 1.16 eV, as in HSE06. The band gap in HSE06 is 0.71 eV, and without phonons nothing is absorbed between the two.", "The transition across r²SCAN's least direct gap, at X, is allowed: its Kane energy 2|p|²/m is 1.14 eV, as a mean over polarisations. That is summed over the 2 transitions within about 0.03 eV of the lowest.", "Up to 8 eV, the mean ε₂, smoothed, has peaks of 48 at 1.7 eV, 15 at 4.0 eV and 12 at 5.9 eV.", "Light of 589 nm lies above the direct gap, so the index there is the real part of a complex one, which we haven't tested and which can change fast with the wavelength. The index doesn't rise from 656 nm to 486, where it is 5.00 and 2.79, so it has no Abbe number.", "Sunlight (AM1.5G) offers 60.0 mA/cm² above the band gap of 0.71 eV, of which a film 500 nm thick on a mirror, with no reflection at its front, absorbs 41.3 by direct transitions. With only the radiative loss of a perfect absorber with that gap, a film's efficiency would be 16.2%. With so indirect a gap a real film also absorbs with a phonon's help, as silicon does, and could be far more efficient.", "Spin–orbit coupling, which is left out, narrows the least direct gap by 0.09 eV, and may move the onsets by as much.", "The onsets share the error of HSE06's gap. In our tests on 27 semiconductors to which it gave under 1 eV, HSE06 missed the measured gap by 0.2 eV on average.", "The remaining notes are on the crystal's structure and ground state.", "Learned potentials relaxed some other structures of this formula and put them higher, and DFT didn't calculate them, so one may still be lower."]}, "run_times": {"this_property": ["HSE06 single point with band energies (3 atoms, 6×6×6 k-mesh, bands at 2 k-points): 12 s on 16 vCPUs (AMD EPYC).", "r²SCAN single point with independent-particle optics, 2 runs (3 atoms, 8×8×8 k-mesh): 6 s (1 k-point for the optics, 11 empty bands) and 18 s (18 empty bands) on 4 vCPUs (AMD EPYC).", "Together these used 4.8 vCPU-minutes."]}}